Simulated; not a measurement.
{"formula": "Tl3FeCl6", "space_group": "Cmc2_1", "property": "electric field gradients and quadrupole couplings", "method": {"name": "r²SCAN+U+rVV10 (U = 2.5 eV on Fe)", "program": "dft", "known_error": "In our tests on 74 crystals, none a known magnet or with a U, 83 quadrupole couplings lay typically 10% from the measured ones, but small ones can be far off, and in four salts with nearly degenerate d orbitals Fe's Mössbauer splittings were mostly 1.6 to 3 times too large."}, "notes": ["The gradients are for atoms at rest. Vzz is the tensor's principal value of largest size. A coupling is the size of eQVzz/h, for the isotope's tabulated quadrupole moment Q (Stone, IAEA, INDC(NDS)-0833, 2021). A site's number counts its element's sites in the structure's order.", "Spin–orbit coupling is left out, which can move the gradients at and beside Tl. In our tests it moved some heavy elements' by next to nothing, and Bi's in Bi₂Se₃ by over half.", "We haven't compared a gradient at Tl1 and Tl2 with measurement, so the known error doesn't cover it.", "The gradients are those of the magnetic state, whose order, uneven filling of the orbitals or slight distortion can give a site a gradient or an asymmetry that the structure's symmetry forbids. Where it makes a site's atoms differ, the largest is given. An NQR line leaves out the hyperfine field of that order, which would split it.", "The remaining notes are on the crystal's structure and ground state.", "In our tests on five chlorides and bromides, the gap in r²SCAN with a U was up to 1.5 eV too narrow.", "r²SCAN+U+rVV10 can choose the wrong magnetic order, or give one to a crystal that really has none."], "caution": "Some of these results are doubtful; see the notes after them.", "structure": {"cell": {"a": 11.021, "b": 15.642, "c": 7.473}, "sites": [["Tl", "4a", 0, 0.0999, 0], ["Tl", "8b", 0.1791, 0.4055, 0.0252], ["Fe", "4a", 0, 0.2941, 0.5841], ["Cl", "4a", 0, 0.2647, 0.2977], ["Cl", "4a", 0, 0.4349, 0.6296], ["Cl", "8b", 0.1635, 0.2431, 0.7186], ["Cl", "8b", 0.1701, 0.009, 0.2655]], "relaxed_in": "r²SCAN+U+rVV10 (U = 2.5 eV on Fe)", "starting_structure": "a calculated one from the Alexandria database"}, "values": {"sites": {"Tl1": {"Vzz_1e21_V_per_m2": 1.61, "asymmetry": 0.55}, "Tl2": {"Vzz_1e21_V_per_m2": 14.4, "asymmetry": 0.8}, "Fe": {"Vzz_1e21_V_per_m2": 1.82, "asymmetry": 0.91}, "Cl1": {"Vzz_1e21_V_per_m2": 9.65, "asymmetry": 0.16, "Vzz_axis": "towards a neighbouring Fe", "isotope": "35Cl", "quadrupole_coupling_size_MHz": 19.1, "highest_NQR_line_MHz": 9.58}, "Cl2": {"Vzz_1e21_V_per_m2": 9.76, "asymmetry": 0.12, "Vzz_axis": "towards a neighbouring Fe", "isotope": "35Cl", "quadrupole_coupling_size_MHz": 19.3, "highest_NQR_line_MHz": 9.67}, "Cl3": {"Vzz_1e21_V_per_m2": 8.88, "asymmetry": 0.27, "Vzz_axis": "towards a neighbouring Fe", "isotope": "35Cl", "quadrupole_coupling_size_MHz": 17.5, "highest_NQR_line_MHz": 8.88}, "Cl4": {"Vzz_1e21_V_per_m2": -2.21, "asymmetry": 0.88, "Vzz_axis": "at 85° to its shortest bond (to Tl)", "isotope": "35Cl", "quadrupole_coupling_size_MHz": 4.37, "highest_NQR_line_MHz": 2.45}}}, "ground_state": {"method": "r²SCAN+U+rVV10", "program": "dft", "energy_above_hull_meV_per_atom": 67, "magnetic_order": "antiferromagnetic"}, "notes_on_the_results": {"notes": ["By Löwdin's projections, Cl1's p orbital along the axis of Vzz holds 1.73 electrons, and the two across it 1.88 each on average; Cl2's p orbital along the axis of Vzz holds 1.73 electrons, and the two across it 1.88 each on average; Cl3's p orbital along the axis of Vzz holds 1.74 electrons, and the two across it 1.87 each on average. These counts move charge from anions to cations, so they compare only between sites with like neighbours, and to about 0.03 electron. In our tests an imbalance of under 0.2 electron followed the gradient poorly.", "Where the asymmetry is near 1, Vzz's sign and axis say little.", "The remaining notes are on the crystal's structure and ground state.", "The crystal's relaxation moved far from the starting structure.", "The crystal's strongest bonds, judged by their lengths, formed chains before its relaxation, and now form a three-dimensional network."]}, "run_times": {"this_property": ["r²SCAN+U+rVV10 single point with electric field gradients (40 atoms, 36 k-points, spin-polarised): 3.3 min on 16 vCPUs (Intel Xeon).", "r²SCAN+U+rVV10 single point (40 atoms, 36 k-points, spin-polarised): 2.4 min on 16 vCPUs (AMD EPYC).", "Together these used 91 vCPU-minutes."]}}